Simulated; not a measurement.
{"material": "amorphous Hf₂Ta₂O₉ on 4H-SiC", "family": "amorphous insulators on GaN and silicon carbide", "design": {"channel": "4H-SiC", "host": "Hf", "guest": "Ta", "share": 0.5, "nitrogen": 0}, "what": "one cell of amorphous Hf₂Ta₂O₉", "formula": "Hf16Ta16O72", "method": "Quenched from the melt with the learned potential PET-MAD, which also gave the vibrations, and relaxed with its cell in r²SCAN (our DFT code). The gap with vibrations is from one snapshot, so its difference from the gap at rest is noisy. A gap is at Γ. It passes over one filled level for every 20 anions, and up to as many empty ones that are spread over fewer than ten atoms. The optical permittivity is from r²SCAN in VASP.", "check_against_measurements": {"summary": "Barriers for holes were compared with 18 photoemission values from three groups, mostly of simple oxides on GaN. A change of insulator within one group's values was 0.63 eV off, against 1.03 eV for predicting no change, but among the metal oxides alone it was hardly better than predicting no change. Barriers for electrons failed the same check (1.6 eV off, no better than no change), and oxynitrides, the interface's own dipole and the other properties are unchecked.", "properties": {"barrier for holes": {"bar": "missed, with an error in a change of 0.63 eV, where 0.5 was allowed and predicting no change gives 1.03", "least_change_taken_as_resolved": "0.65 eV"}}, "failed": {"barrier for electrons": "an error in a change of 1.63 eV, against a bar of 0.50 and 1.60 for predicting no change"}}, "caveats": ["The hybrid's gaps of these glasses can miss those of real films by about 2 eV either way. Silica's is 9.9 eV against a measured 8.9 (Afanas'ev and Stesmans, 2000), and MgO's barriers on GaN are 2.3 eV for holes and 0.1 for electrons, against a measured 1.2 and 2.8 (Supardan and colleagues, 2019)."], "caution": "Some of these results are doubtful; see the notes after them.", "quench_ps": 13.8, "partly_crystallised": false, "density_g_cm3": 7.172, "optical_permittivity_zz": 3.679, "gap_ev": {"r2scan": 4.202, "hse06": 5.301, "dielectric_dependent_pbe0": 6.278, "dielectric_dependent_pbe0_with_vibrations": 5.924}, "cations": {"Hf": {"anions_around": 5.938, "median_bond_angstrom": 2.087}, "Ta": {"anions_around": 5.312, "median_bond_angstrom": 1.929}}, "largest_force_left_ev_angstrom": 0.026, "structure_from_learned_potential": {"lattice_angstrom": [[11.723, 0.0, 0.0], [0.0, 11.723, 0.0], [0.0, 0.0, 11.723]], "sites_fractional": [["O", 0.1493, 0.3988, 0.0259], ["O", 0.1938, 0.1126, 0.4573], ["Ta", 0.8523, 0.7395, 0.4321], ["O", 0.5462, 0.6811, 0.6245], ["Hf", 0.713, 0.918, 0.2538], ["O", 0.735, 0.9943, 0.9154], ["O", 0.977, 0.1857, 0.0617], ["O", 0.9089, 0.3838, 0.9562], ["O", 0.0822, 0.9191, 0.5636], ["O", 0.7146, 0.0623, 0.1633], ["O", 0.3206, 0.3099, 0.1744], ["O", 0.9436, 0.0825, 0.5313], ["Ta", 0.3778, 0.1593, 0.1152], ["O", 0.6464, 0.5378, 0.3231], ["O", 0.2285, 0.1033, 0.136], ["Ta", 0.974, 0.4061, 0.5523], ["Hf", 0.4428, 0.8475, 0.1026], ["O", 0.4378, 0.0115, 0.125], ["Ta", 0.4489, 0.0047, 0.6221], ["O", 0.5967, 0.6313, 0.9183], ["Ta", 0.8144, 0.4053, 0.8303], ["O", 0.9497, 0.7842, 0.7249], ["Hf", 0.7146, 0.8314, 0.9433], ["Hf", 0.8372, 0.1816, 0.4096], ["O", 0.1167, 0.9359, 0.3056], ["Ta", 0.5711, 0.6777, 0.308], ["O", 0.8025, 0.2381, 0.821], ["O", 0.6901, 0.3857, 0.1357], ["O", 0.2706, 0.5871, 0.5968], ["O", 0.5819, 0.004, 0.7089], ["O", 0.3489, 0.8438, 0.9485], ["O", 0.3232, 0.6193, 0.0132], ["O", 0.7528, 0.8217, 0.1154], ["Hf", 0.066, 0.0935, 0.1708], ["O", 0.4055, 0.2021, 0.9681], ["O", 0.4538, 0.6756, 0.4109], ["Ta", 0.0119, 0.3438, 0.0792], ["Hf", 0.2113, 0.3758, 0.2946], ["O", 0.8857, 0.3767, 0.6765], ["O", 0.0202, 0.7197, 0.4451], ["O", 0.3883, 0.6611, 0.7708], ["Hf", 0.6204, 0.531, 0.0572], ["Hf", 0.1688, 0.7762, 0.2724], ["O", 0.108, 0.4826, 0.4152], ["Hf", 0.8838, 0.7118, 0.1621], ["O", 0.8761, 0.3714, 0.4282], ["O", 0.6911, 0.766, 0.3849], ["Hf", 0.5088, 0.3243, 0.8922], ["O", 0.5198, 0.2083, 0.1983], ["O", 0.3394, 0.3998, 0.8878], ["O", 0.2513, 0.5153, 0.2157], ["O", 0.0941, 0.2747, 0.2219], ["Ta", 0.6649, 0.2139, 0.1424], ["Ta", 0.3103, 0.4901, 0.7571], ["O", 0.3583, 0.1333, 0.6301], ["O", 0.8272, 0.6376, 0.5581], ["O", 0.9425, 0.4386, 0.1859], ["O", 0.8744, 0.8385, 0.2922], ["O", 0.3023, 0.7973, 0.1869], ["Ta", 0.0716, 0.0203, 0.4404], ["O", 0.6695, 0.4168, 0.9064], ["O", 0.3654, 0.8684, 0.6176], ["O", 0.5615, 0.845, 0.9833], ["Ta", 0.8497, 0.6615, 0.7185], ["Hf", 0.7016, 0.0137, 0.5521], ["O", 0.0518, 0.7104, 0.1726], ["O", 0.306, 0.3285, 0.4258], ["O", 0.8996, 0.5544, 0.8238], ["O", 0.4848, 0.4243, 0.0423], ["O", 0.7164, 0.5254, 0.7209], ["Ta", 0.6971, 0.1212, 0.8207], ["O", 0.8598, 0.6176, 0.319], ["Hf", 0.9414, 0.949, 0.6609], ["Hf", 0.2499, 0.2476, 0.555], ["O", 0.7747, 0.5835, 0.1204], ["Hf", 0.3894, 0.7086, 0.5641], ["O", 0.1367, 0.7815, 0.8926], ["Hf", 0.3103, 0.4537, 0.0645], ["O", 0.5333, 0.0007, 0.4919], ["O", 0.0282, 0.5529, 0.6122], ["O", 0.4907, 0.4646, 0.7555], ["Ta", 0.017, 0.8741, 0.9346], ["O", 0.7922, 0.0364, 0.7029], ["O", 0.5272, 0.6456, 0.1535], ["Ta", 0.2859, 0.7124, 0.8949], ["O", 0.1961, 0.5713, 0.8232], ["O", 0.8263, 0.8743, 0.5419], ["O", 0.9968, 0.9833, 0.8219], ["O", 0.5704, 0.2142, 0.7771], ["O", 0.9756, 0.1036, 0.3211], ["O", 0.042, 0.9522, 0.0683], ["O", 0.7246, 0.7425, 0.7824], ["Hf", 0.7916, 0.4509, 0.2647], ["O", 0.5561, 0.8443, 0.2443], ["O", 0.0783, 0.2906, 0.5526], ["Ta", 0.1325, 0.6131, 0.4994], ["O", 0.2577, 0.3683, 0.6726], ["O", 0.7698, 0.2612, 0.2738], ["O", 0.7252, 0.1773, 0.5348], ["O", 0.7517, 0.0267, 0.3848], ["O", 0.2371, 0.7209, 0.4288], ["O", 0.6407, 0.2025, 0.9818], ["Ta", 0.5819, 0.6007, 0.7601], ["O", 0.8965, 0.7755, 0.9721]]}, "structure_after_r2scan": {"lattice_angstrom": [[11.71, 0.354, -0.373], [0.354, 11.345, -0.44], [-0.373, -0.44, 12.071]], "sites_fractional": [["O", 0.1408, 0.4134, 0.032], ["O", 0.212, 0.0943, 0.4378], ["Ta", 0.8405, 0.7281, 0.4586], ["O", 0.5176, 0.6446, 0.6475], ["Hf", 0.7241, 0.9093, 0.2132], ["O", 0.7081, 0.9798, 0.886], ["O", 0.9595, 0.2148, 0.0543], ["O", 0.8976, 0.4166, 0.9537], ["O", 0.1028, 0.9459, 0.5752], ["O", 0.7468, 0.0605, 0.1379], ["O", 0.3244, 0.3219, 0.1718], ["O", 0.9404, 0.0722, 0.5022], ["Ta", 0.3758, 0.1624, 0.111], ["O", 0.637, 0.4979, 0.3345], ["O", 0.2197, 0.1183, 0.1145], ["Ta", 0.9654, 0.3868, 0.5662], ["Hf", 0.4558, 0.8434, 0.1363], ["O", 0.4298, 0.0165, 0.1602], ["Ta", 0.4545, 0.0038, 0.5928], ["O", 0.6185, 0.6581, 0.9392], ["Ta", 0.8032, 0.4047, 0.8208], ["O", 0.9642, 0.8131, 0.7227], ["Hf", 0.7109, 0.8196, 0.9511], ["Hf", 0.8399, 0.1669, 0.3884], ["O", 0.1208, 0.8735, 0.3371], ["Ta", 0.5836, 0.656, 0.3094], ["O", 0.7887, 0.2423, 0.8279], ["O", 0.7057, 0.3871, 0.1213], ["O", 0.2744, 0.5994, 0.6145], ["O", 0.5929, 0.9987, 0.6764], ["O", 0.3856, 0.8268, 0.9798], ["O", 0.2724, 0.6341, 0.0374], ["O", 0.8108, 0.7917, 0.099], ["Hf", 0.059, 0.1152, 0.1521], ["O", 0.4039, 0.1945, 0.9693], ["O", 0.4573, 0.6602, 0.3942], ["Ta", 0.0004, 0.3733, 0.0743], ["Hf", 0.2134, 0.3896, 0.2925], ["O", 0.8904, 0.3549, 0.6873], ["O", 0.0136, 0.7242, 0.4926], ["O", 0.3985, 0.6441, 0.8253], ["Hf", 0.6176, 0.5336, 0.06], ["Hf", 0.2033, 0.7207, 0.2646], ["O", 0.1119, 0.4935, 0.3999], ["Hf", 0.895, 0.6743, 0.2016], ["O", 0.8745, 0.3616, 0.4314], ["O", 0.6815, 0.722, 0.4312], ["Hf", 0.4988, 0.3188, 0.892], ["O", 0.5354, 0.2134, 0.1735], ["O", 0.3232, 0.4043, 0.8913], ["O", 0.2576, 0.5372, 0.2269], ["O", 0.0858, 0.3001, 0.2155], ["Ta", 0.6772, 0.2126, 0.1214], ["Ta", 0.3052, 0.4941, 0.7615], ["O", 0.3604, 0.1358, 0.6248], ["O", 0.8338, 0.6444, 0.593], ["O", 0.9237, 0.4816, 0.1747], ["O", 0.8496, 0.8094, 0.3128], ["O", 0.3176, 0.8101, 0.2117], ["Ta", 0.087, 0.0037, 0.4302], ["O", 0.6517, 0.4351, 0.903], ["O", 0.3828, 0.8605, 0.5847], ["O", 0.6097, 0.8828, 0.0681], ["Ta", 0.8522, 0.6969, 0.7447], ["Hf", 0.6994, 0.0275, 0.5237], ["O", 0.0554, 0.6919, 0.1816], ["O", 0.3003, 0.3229, 0.4179], ["O", 0.8923, 0.5615, 0.8106], ["O", 0.4795, 0.435, 0.0395], ["O", 0.6982, 0.4971, 0.7193], ["Ta", 0.6897, 0.1123, 0.8021], ["O", 0.8727, 0.5906, 0.3563], ["Hf", 0.9519, 0.9703, 0.6461], ["Hf", 0.2504, 0.2427, 0.5398], ["O", 0.7259, 0.6042, 0.1868], ["Hf", 0.3902, 0.6916, 0.5398], ["O", 0.1536, 0.8316, 0.8902], ["Hf", 0.3049, 0.4627, 0.0655], ["O", 0.5286, 0.0177, 0.4668], ["O", 0.0443, 0.5218, 0.6106], ["O", 0.4777, 0.447, 0.7643], ["Ta", 0.0067, 0.9029, 0.9], ["O", 0.7911, 0.0616, 0.682], ["O", 0.508, 0.6458, 0.1568], ["Ta", 0.2813, 0.7205, 0.9163], ["O", 0.1913, 0.5963, 0.8212], ["O", 0.8242, 0.8853, 0.5405], ["O", 0.9944, 0.0265, 0.8085], ["O", 0.5545, 0.2052, 0.769], ["O", 0.9961, 0.093, 0.3033], ["O", 0.0174, 0.9748, 0.0432], ["O", 0.6986, 0.7374, 0.7806], ["Hf", 0.7878, 0.4426, 0.2794], ["O", 0.5893, 0.8285, 0.2669], ["O", 0.0776, 0.2689, 0.5493], ["Ta", 0.1298, 0.6098, 0.513], ["O", 0.2574, 0.3721, 0.6619], ["O", 0.7844, 0.2588, 0.2568], ["O", 0.729, 0.1896, 0.5057], ["O", 0.7455, 0.021, 0.3576], ["O", 0.2386, 0.6906, 0.4317], ["O", 0.6376, 0.2054, 0.966], ["Ta", 0.576, 0.5854, 0.7814], ["O", 0.8819, 0.8, 0.903]]}, "notes_on_the_results": {"known_limit": "Against 12 measured cases on GaN and SiC, ten of this method's conduction edges were within about 0.8 eV, as often high as low. MgO's was about 3 eV too low, and that of an oxide of Al and Ti 1.5 eV too high. So a change in the barrier for electrons between insulators was no better than predicting none. "}, "run_times": ["r²SCAN and HSE06 on the channel's crystal in our DFT code (8 atoms): 8 s on 16 vCPUs (Intel Xeon).", "melt, quench and vibrations of the glass with PET-MAD, 6 runs (104 atoms): 1,534 to 1,599 s each on 4 vCPUs (AMD EPYC).", "r²SCAN relaxation of the glass in our DFT code, 6 runs (104 atoms): 231 to 659 s each on 16 vCPUs (AMD EPYC, Intel Xeon).", "levels of the glass in our DFT code, once with HSE06 and twice with dielectric-dependent PBE0, 6 runs (104 atoms): 315 to 992 s each on 16 vCPUs (AMD EPYC, Intel Xeon).", "melt and quench of the insulator on the channel with PET-MAD, 10 runs (271 atoms): 1,010 to 1,576 s each on 16 vCPUs (AMD EPYC).", "r²SCAN relaxation of the stack in our DFT code, 10 runs (367 atoms): 183 to 629 s each on 16 vCPUs (AMD EPYC, Intel Xeon)."]}